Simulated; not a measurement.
{"formula": "Sc2Rh5GeB2", "space_group": "P4/mbm", "property": "Bader charges", "method": {"name": "r²SCAN, with Bader's analysis of the density", "program": "our DFT code", "known_error": "In our tests on over 100 crystals, our DFT code's and VASP's mean charges of an element differed by 0.01 e in the median, and by about 0.3 e at most, in perchlorates, where our DFT code's match a calculation with all the electrons."}, "notes": ["A Bader charge is not an oxidation state: in a salt it's usually smaller, and in an alloy it also counts how the atoms share the space.", "Our own script averages the atoms' charges, and gives any maximum of the density on a bond between two like atoms of a non-metal or metalloid to those atoms.", "Electrons between the atoms, as in an electride, count as an atom's unless the density has a maximum there."], "structure": {"cell": {"a": 9.141, "c": 3.144}, "sites": [["Sc", "4g", 0.1742, 0.6742, 0], ["Rh", "2c", 0, 0.5, 0.5], ["Rh", "8j", 0.0717, 0.2152, 0.5], ["Ge", "2a", 0, 0, 0], ["B", "4g", 0.3761, 0.8761, 0]], "relaxed_in": "r²SCAN", "starting_structure": "a calculated one from the Materials Cloud three-dimensional crystals database, as copied in the data set Massive Atomic Diversity"}, "values": {"mean_charges_e": {"Sc": 1.65, "Rh": -0.63, "Ge": 0.16, "B": -0.17}, "mean_basin_volumes_Å3": {"Sc": 9.7, "Rh": 16.5, "Ge": 13.9, "B": 7.7}}, "ground_state": {"method": "r²SCAN", "program": "our DFT code", "energy_above_hull_meV_per_atom": 0, "magnetic_order": "none"}, "run_times": {"this_property": ["Our DFT code, r²SCAN single point with Bader charges (20 atoms, 324 k-points): 19 s on 16 vCPUs (AMD EPYC)."]}}